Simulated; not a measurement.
{"material": "amorphous Al₆₂Y₃₈ oxide", "nominal_atomic_percent": {"Al": 24.8, "O": 60.0, "Y": 15.2}, "how_its_cells_were_made": "The learned potential PET-MAD-S 1.6 cooled 6 melts of about 100 atoms (starting temperature 3200 to 4100 K) at 70 to 91 K/ps, with its pressure corrected to DFT's, to 45% of their starting temperature, and then to 300 K in a few ps. VASP, in r²SCAN+rVV10 without spin, then relaxed each glass's atoms and volume at 0 K. Springs kept the hot anions from pairing. So fast a quench leaves more disorder than a real glass has, and the composition may really crystallise or unmix.", "cells": 6, "density": {"method": "The volume that VASP's r²SCAN+rVV10 gave after the learned potential's quench.", "known_error": "It was 4% from the measured density (root mean square) in 45 oxide glasses and dense films.", "g_per_cm3": 4.03}, "thermal_conductivity": {"method": "Calculated by the harmonic theory of Allen and Feldman, in r²SCAN+rVV10 without spin, by our plane-wave PAW DFT code. That relaxed each cell's atoms again at its volume, to 0.003 eV/Å, and found its force constants by perturbation theory, at 500 eV and Γ. They were interpolated to 4×4×4 wavevectors, with the long-ranged forces of the Born charges. A mode's diffusivity sums its couplings to the others by the heat flux, and we gave that sum's delta function a Gaussian's standard deviation of 1.3 meV, which is four spacings of the lower half of the modes. The modes have Bose–Einstein statistics, and the structure is frozen at every temperature. Anharmonicity, the long free paths of sound waves, any electrons' heat and a film's interfaces are left out.", "known_error": "It usually reads low, and it failed its check on films. For about 55 bulk oxide glasses at room temperature, it gave a median 0.8 of the measured value, and 0.65 to 1.1 for eight in ten. About a quarter of those were measured as diffusivities, which we multiplied by our own heat capacities. For 19 oxide and nitride films the median was 0.8 too, but that range was 0.5 to 1.6, and it predicted the changes between one laboratory's films no better than assuming none. In–Zn and In–Ga–Zn oxides read 0.45 to 0.75, and no oxide of Hf or Zr could be checked. Other temperatures are nearly unchecked, and the cold values can be much lower still, as Si₃N₄'s was at 100 K.", "numerical_tests": "In tests on three to fourteen oxide cells each, other k-points, a higher cutoff or HSE06 moved the value at 300 K by under 2%. Twice the atoms moved Al₂O₃'s by 2%, and SiO₂'s by −1 ± 8%. VASP's force constants, with our own sum, agreed within 3% in two cells.", "cautions": ["Some of these results are doubtful; see the notes after them."], "at_300_k_w_per_m_k": 1.03, "its_standard_error_over_the_cells": 0.02, "by_cell_at_300_k_w_per_m_k": {"1": 1.1, "2": 1.03, "3": 1.01, "4": 0.959, "5": 1.09, "6": 1.01}, "thermal_diffusivity_at_300_k_mm2_per_s": 0.435, "by_temperature_w_per_m_k": {"100 K": 0.467, "150 K": 0.679, "200 K": 0.835, "250 K": 0.949, "300 K": 1.03, "400 K": 1.14, "500 K": 1.2, "600 K": 1.23}, "notes_on_the_results": {"cautions": ["In cell 2, some interpolated modes away from Γ are imaginary, and are left out."]}}, "minimum_thermal_conductivity": {"method": "Cahill and Pohl's formula, for comparison, with the speeds of sound from Voigt's averages of VASP's r²SCAN+rVV10 elastic constants. For those a learned potential proposed how the ions follow a strain.", "known_error": "For about 75 oxides and nitrides, the value at 300 K was a median 1.0 times the measured one, and 0.7 to 1.6 for eight in ten. Such cells' Young's moduli average about a fifth under the measured ones, so the speeds are probably a tenth low.", "longitudinal_and_transverse_speeds_km_per_s": [6.47, 3.52], "at_300_k_w_per_m_k": 1.2, "at_high_temperature_w_per_m_k": 1.4}, "thermodynamics": {"method": "Our harmonic sums over the same r²SCAN+rVV10 modes of our DFT code, at constant volume.", "known_error": "They weren't checked against measurements. They leave out anharmonicity, expansion, the glass transition and the configurational entropy.", "heat_capacity_j_per_g_k": {"100 K": 0.207, "150 K": 0.335, "200 K": 0.441, "250 K": 0.525, "300 K": 0.588, "400 K": 0.673, "500 K": 0.723, "600 K": 0.754}, "vibrational_entropy_at_300_k_j_per_k_and_mole_of_atoms": 16.5, "zero_point_energy_mev_per_atom": 79.0}, "vibrations": {"method": "Our sums over the same harmonic r²SCAN+rVV10 modes and Allen–Feldman diffusivities of our DFT code, with the cells pooled. A participation ratio is 1 where all atoms share a mode's energy equally.", "known_error": "They weren't checked against measurements. In four cells of various glasses, VASP's wavenumbers agreed within about 5 cm⁻¹ (root mean square). So small a cell describes the lowest band poorly, and overstates a localised mode's participation ratio.", "columns": ["per cent of the modes", "their mean diffusivity in mm²/s", "per cent of the conductivity at 300 K", "their mean participation ratio at Γ", "per cent of the infrared intensity at Γ, by the Born charges of every cell"], "by_wavenumber_per_cm": {"0 to 100": [5.1, 0.842, 14.0, 0.21, 1.1], "100 to 200": [15.2, 0.55, 26.2, 0.32, 5.1], "200 to 300": [15.4, 0.45, 20.3, 0.45, 9.6], "300 to 400": [15.1, 0.386, 15.2, 0.45, 13.4], "400 to 500": [13.1, 0.352, 10.4, 0.4, 16.3], "500 to 600": [10.6, 0.314, 6.4, 0.35, 15.8], "600 to 700": [9.2, 0.267, 3.8, 0.29, 13.9], "700 to 800": [8.7, 0.214, 2.3, 0.22, 14.7], "800 to 900": [6.0, 0.225, 1.3, 0.16, 8.2], "900 to 1000": [1.3, 0.149, 0.1, 0.05, 1.6], "1000 to 1100": [0.2, 0.017, 0.0, 0.02, 0.4]}}, "dielectric_response": {"method": "Perturbation theory in r²SCAN+rVV10 by our DFT code, on a shifted 2×2×2 mesh, with the ions' part from the harmonic modes at Γ. One soft mode can dominate that part in a cell, so these are medians over every cell.", "known_error": "These weren't themselves checked against measurements. In 356 oxide cells both constants were a median 2% above those of a method in VASP, whose static constant erred by about 25% against measured oxides. That one was 1.6 to 1.8 times too high for five of nine films with much La or Zr, and only 0.4 to 0.6 of the four highest measured constants, those of Nb₂O₅, SrTa₂O₆, LaLuO₃ and a bismuth borate.", "electronic_dielectric_constant": 3.25, "static_dielectric_constant": 13.6, "mean_born_charges_e": {"Al": 2.74, "O": -2.06, "Y": 3.63}}, "run_times": ["r²SCAN+rVV10 relaxation, perturbation theory with a field and Allen–Feldman sums in our DFT code, 6 runs (100 atoms): 401 to 517 s each on 16 vCPUs (AMD EPYC)."]}